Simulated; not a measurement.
{"formula": "KNaCmTaO5", "space_group": "P4/nmm", "property": "band gap", "method": {"name": "HSE06, without phonons or spin–orbit coupling, but for the values that name the coupling", "program": "dft", "known_error": "We have no test on such magnets, and in our tests on four magnetic dioxides of actinides HSE06 missed the measured gap by 0.3 eV on average."}, "notes": ["That is with the moments along c, and is only an estimate, since a magnet's band edges may be other states in the two methods.", "The remaining notes are on the crystal's structure and ground state.", "Nearly all the compounds of Cm from which the hull is built are copies of like elements' compounds, so a missing competing phase is likelier than usual.", "r²SCAN can choose the wrong magnetic order, or give one to a crystal that really has none."], "structure": {"origin_choice": 2, "cell": {"a": 5.725, "c": 8.227}, "sites": [["K", "2a", 0.75, 0.25, 0], ["Na", "2c", 0.25, 0.25, 0.2418], ["Cm", "2b", 0.75, 0.25, 0.5], ["Ta", "2c", 0.25, 0.25, 0.7423], ["O", "2c", 0.25, 0.25, 0.966], ["O", "8j", 0.0195, 0.0195, 0.6716]], "relaxed_in": "r²SCAN", "starting_structure": "a guess, made by putting other elements into another crystal's structure, with its cell estimated from like compounds, by learned potentials and a fit to DFT's volumes"}, "values": {"band_gap_eV": 4.31, "gap_type": "direct", "valence_top_at": "Z", "conduction_bottom_at": "Z", "least_direct_gap_eV": 4.31, "band_gap_with_spin_orbit_eV": 4.03}, "ground_state": {"method": "r²SCAN", "program": "dft", "energy_above_hull_meV_per_atom": 0, "band_gap_eV": 3.0, "band_gap_with_spin_orbit_eV": 2.72, "magnetic_order": "antiferromagnetic"}, "notes_on_the_results": {"notes": ["The valence bands are as high at Γ, to within 0.01 eV.", "The gap with spin–orbit coupling is HSE06's, less the 0.28 eV that the coupling takes from the gap in r²SCAN on this structure."]}, "run_times": {"this_property": ["HSE06 single point (18 atoms, 32 k-points, spin-polarised): 3.6 min on 16 vCPUs (Intel Xeon)."]}}